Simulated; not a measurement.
{"material": "amorphous W₄₈Zr₃₈Al₁₄", "nominal_atomic_percent": {"Al": 14.0, "W": 48.0, "Zr": 38.0}, "how_its_cells_were_made": "The learned potential PET-MAD-S 1.6 cooled 6 melts of about 100 atoms (starting temperature 3000 to 3400 K) at 33 to 110 K/ps, with its pressure corrected to DFT's, to 45% of their starting temperature, and then to 300 K in a few ps. VASP, in r²SCAN at one k-point, without spin, then relaxed each glass's atoms and volume at 0 K. So fast a quench leaves more disorder than a real glass has, and the composition may really crystallise or unmix.", "cell": "Number 2 of 6. One cell's values scatter about the glass's.", "atoms_in_the_cell": {"Al": 14, "W": 48, "Zr": 38}, "structure": {"method": "A learned potential's quench, relaxed in r²SCAN by VASP.", "cubic_cell_side_angstrom": 12.333, "positions_angstrom": {"Al": [[0.86, 9.51, 5.56], [5.65, 11.66, 8.63], [4.36, 1.18, 4.29], [0.0, 7.46, 9.79], [10.56, 11.03, 3.1], [10.11, 9.78, 10.36], [1.11, 0.5, 11.85], [10.09, 3.51, 6.63], [0.25, 8.3, 12.27], [0.36, 11.15, 7.49], [1.52, 2.78, 1.01], [11.53, 4.79, 10.37], [4.77, 4.82, 7.64], [6.23, 10.16, 0.89]], "W": [[8.09, 1.98, 11.54], [10.47, 9.96, 0.63], [5.26, 7.67, 0.14], [3.77, 9.31, 1.92], [4.11, 3.38, 9.79], [7.93, 0.78, 9.14], [5.63, 1.36, 10.41], [10.29, 11.79, 8.59], [3.25, 4.63, 12.25], [7.27, 3.96, 1.92], [11.44, 5.8, 3.37], [5.69, 11.96, 5.97], [9.84, 4.94, 1.41], [8.15, 11.05, 4.67], [8.08, 10.7, 7.61], [11.6, 1.25, 6.83], [0.12, 0.91, 9.34], [9.27, 3.9, 3.99], [8.21, 8.59, 9.14], [10.24, 6.02, 5.8], [11.31, 2.75, 12.12], [5.87, 3.98, 12.01], [3.56, 1.9, 11.91], [8.53, 11.96, 1.74], [8.13, 8.79, 12.1], [7.23, 6.42, 10.72], [2.83, 7.17, 0.54], [2.98, 3.31, 4.86], [1.39, 1.79, 3.55], [11.71, 3.28, 2.46], [1.74, 4.78, 2.94], [8.47, 6.39, 3.56], [9.24, 2.15, 1.56], [4.76, 6.1, 10.28], [5.67, 6.83, 5.73], [5.87, 9.5, 6.67], [10.36, 11.06, 5.96], [0.39, 6.91, 5.47], [7.63, 6.48, 1.02], [11.91, 0.71, 1.82], [6.59, 6.78, 8.19], [4.0, 7.49, 7.93], [1.24, 3.02, 10.64], [1.5, 8.01, 7.7], [8.9, 4.37, 11.44], [8.47, 9.29, 2.52], [0.22, 11.91, 4.6], [10.51, 7.61, 1.65]], "Zr": [[1.29, 7.72, 2.88], [8.44, 1.21, 6.6], [10.9, 8.66, 7.63], [7.61, 11.31, 10.95], [2.8, 5.75, 5.85], [0.87, 10.5, 1.51], [10.05, 7.04, 11.35], [7.07, 3.79, 9.19], [4.27, 3.12, 2.15], [12.22, 5.38, 7.75], [10.46, 0.11, 11.53], [2.22, 5.61, 9.52], [1.98, 3.1, 7.79], [7.27, 1.56, 3.74], [10.24, 2.57, 9.3], [2.94, 0.28, 1.77], [2.2, 0.77, 6.33], [0.1, 3.68, 5.21], [5.73, 4.16, 4.62], [7.67, 4.81, 6.28], [10.77, 8.53, 4.32], [0.45, 10.46, 10.25], [6.18, 8.28, 3.28], [10.33, 1.26, 4.22], [2.91, 0.54, 9.43], [0.35, 5.45, 0.51], [5.74, 11.22, 3.35], [2.7, 8.54, 10.43], [3.25, 10.28, 7.68], [6.09, 0.97, 0.92], [8.27, 8.21, 5.96], [3.6, 8.47, 5.05], [9.37, 5.88, 8.57], [2.81, 10.98, 4.19], [4.39, 6.08, 2.55], [5.64, 9.07, 9.88], [3.86, 11.03, 11.77], [5.13, 1.93, 7.32]]}}, "density": {"method": "The volume that VASP's r²SCAN gave after the learned potential's quench.", "known_error": "Against 31 measured amorphous metals it was 3% high on average, and its root-mean-square error in a change was 9%.", "g_per_cm3": 11.2}, "resistivity": {"method": "Calculated by the Kubo–Greenwood formula, in r²SCAN without spin, by our plane-wave PAW DFT code, at 500 eV on a shifted 3×3×3 mesh. The formula's delta function is broadened to a half-width of 0.1 eV at 1/e of its height. The conductivity is averaged over the axes. The structure is VASP's relaxed one, with no thermal motion, so the temperature enters only by the Fermi function. Spin–orbit coupling, localisation beyond the cell, and a real sample's impurities, voids and surfaces are left out.", "known_error": "It narrowly missed our bar on 93 measured amorphous metals with under 40% of Mn, Fe and Co. It was about 10% low on average, and the root-mean-square error of the logarithm was 26% (32% among films), against 53% for one constant. By a split made afterwards, the 71 that are based on transition metals give 21% against 28%, with 83% of clearly different pairs in the right order, where our bar is 85%. All ten that measure over 300 µΩ cm came out at 0.4 to 0.7 of that. Only one of the 93 held nitrogen, and none was a boride or phosphide of an early transition metal.", "cautions": ["Some of these results are doubtful; see the notes after them."], "at_300_k_microohm_cm": 175.0, "at_other_broadenings_microohm_cm": {"0.05 eV": 190.0, "0.2 eV": 164.0, "0.4 eV": 153.0}, "notes_on_the_results": {"cautions": ["In this cell, the program found no broadening at which the conductivity is level at 300 K.", "Among the checked alloys that were calculated at 100 to 200 µΩ cm, one constant did as well as this method (22%), so a small difference from another such alloy may not be real."]}}, "density_of_states": {"method": "Our sums over the same levels, in r²SCAN without spin, by our plane-wave PAW DFT code, each broadened by exp(−x²/s²) with s = 0.15 eV, and counting both spins.", "known_error": "It wasn't checked against measurements. A measured Sommerfeld coefficient is larger than the bare one, by the electrons' coupling to vibrations and spins.", "at_the_fermi_level_per_ev_and_atom": 0.75}, "run_times": ["r²SCAN ground state and Kubo–Greenwood sums in our DFT code (100 atoms): 280 s on 16 vCPUs (AMD EPYC)."]}